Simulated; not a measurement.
{"series": "Core levels of the products of the adsorption of the hydrides of Si, P, S and Cl on bare Cu(100)", "what_changes": "the element", "about": "These values are gathered from the members' own records, and the series may have further members that aren't given here. A pair of members is compared in the methods that have both. The methods disagree on it if two put it in opposite orders, each by more than any stated margin, and it's otherwise too close to tell if one is within that margin. Signs are counted likewise. A percentage is null where the mean size is within the margin. Agreement between methods doesn't show that they're right.", "quantities": [{"quantity": "shift of the named atom's line from the free molecule's, in eV", "methods_and_checks": ["Plane-wave PAW DFT in VASP 6.6.1, as the difference of total energies with and without a core hole, corrected on a surface for the hole's periodic images. Each functional takes the same structure, which r²SCAN+rVV10 in our DFT code relaxed, mostly from a learned potential's proposal. Each element's binding energies are tied to one measured line, so the functionals' agreement on their size shows little, and it's their changes between members that test them. The runs have a frozen core, and on our test molecules r²SCAN's 2p shifts of Al, Si, P and S were on average 6 to 7% larger than all-electron PySCF's, by up to 0.6 eV, and some metals' were off by as large a share or more. A small shift whose initial- and final-state parts nearly cancel can be off by a larger one. A member with unlike atoms of an element gives the sort that its note names. Unless the quantity names an element, that atom can be of another element from one member to the next, as the one that binds comes first. Outside metals each face has its own zero, its vacuum level, so a change of binding energy between faces includes that of their potentials, and spectra wouldn't show it as it stands. Members can differ in their site and coverage, and their own records have the known errors."], "members": [{"member": "SiH4", "note": "2p3/2 of Si in SiH2, bonded to 2 H, and to 4 Cu of the surface; counted from free SiH4's Si bonded to 4 H; its sort is unchecked against measurements", "r²SCAN": -2.47, "RPBE": -2.64, "PBEsol": -2.31}, {"member": "HCl", "note": "2p3/2 of Cl, bonded to 4 Cu of the surface; counted from free HCl's Cl bonded to H", "r²SCAN": -4.12, "RPBE": -4.28, "PBEsol": -3.97}], "agreement": {"margin": 0.1, "all methods": {"on_each_member's_sign": {"agree": 2, "disagree": 0}, "on_each_pair's_order": {"agree": 1, "disagree": 0}}, "RPBE against r²SCAN": {"on_each_member's_sign": {"agree": 2, "disagree": 0}, "on_each_pair's_order": {"agree": 1, "disagree": 0}, "mean_difference": -0.165, "mean_absolute_difference_as_percent_of_the_mean_size": 5.0, "mean_absolute_difference_in_changes_between_members_as_percent_of_their_mean_size": 0.6}, "PBEsol against r²SCAN": {"on_each_member's_sign": {"agree": 2, "disagree": 0}, "on_each_pair's_order": {"agree": 1, "disagree": 0}, "mean_difference": 0.155, "mean_absolute_difference_as_percent_of_the_mean_size": 4.7, "mean_absolute_difference_in_changes_between_members_as_percent_of_their_mean_size": 0.6}}}, {"quantity": "shift from the substrate's own line, of a surface atom that the species has changed, in eV", "methods_and_checks": ["Plane-wave PAW DFT in VASP 6.6.1, as the difference of total energies with and without a core hole, corrected on a surface for the hole's periodic images. Each functional takes the same structure, which r²SCAN+rVV10 in our DFT code relaxed, mostly from a learned potential's proposal. Each element's binding energies are tied to one measured line, so the functionals' agreement on their size shows little, and it's their changes between members that test them. The runs have a frozen core, and on our test molecules r²SCAN's 2p shifts of Al, Si, P and S were on average 6 to 7% larger than all-electron PySCF's, by up to 0.6 eV, and some metals' were off by as large a share or more. A small shift whose initial- and final-state parts nearly cancel can be off by a larger one. A member with unlike atoms of an element gives the sort that its note names. Unless the quantity names an element, that atom can be of another element from one member to the next, as the one that binds comes first. Outside metals each face has its own zero, its vacuum level, so a change of binding energy between faces includes that of their potentials, and spectra wouldn't show it as it stands. Members can differ in their site and coverage, and their own records have the known errors."], "members": [{"member": "SiH4", "note": "2p3/2 of surface Cu bonded to H and 8 Cu, and to Si of the species; the mean of 1 at 0.13 and 2 at 0.25 in r²SCAN; its sort is unchecked against measurements", "r²SCAN": 0.21, "RPBE": 0.21, "PBEsol": 0.23}, {"member": "HCl", "note": "2p3/2 of surface Cu bonded to H and 8 Cu, and to Cl of the species", "r²SCAN": -0.12, "RPBE": -0.13, "PBEsol": -0.12}], "agreement": {"margin": 0.1, "all methods": {"on_each_member's_sign": {"agree": 2, "disagree": 0}, "on_each_pair's_order": {"agree": 1, "disagree": 0}}, "RPBE against r²SCAN": {"on_each_member's_sign": {"agree": 2, "disagree": 0}, "on_each_pair's_order": {"agree": 1, "disagree": 0}, "mean_difference": -0.005, "mean_absolute_difference_as_percent_of_the_mean_size": 3.0, "mean_absolute_difference_in_changes_between_members_as_percent_of_their_mean_size": 3.0}, "PBEsol against r²SCAN": {"on_each_member's_sign": {"agree": 2, "disagree": 0}, "on_each_pair's_order": {"agree": 1, "disagree": 0}, "mean_difference": 0.01, "mean_absolute_difference_as_percent_of_the_mean_size": 6.1, "mean_absolute_difference_in_changes_between_members_as_percent_of_their_mean_size": 6.1}}}]}